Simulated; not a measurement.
{"step": "Ni(dmap)2* → Ni(dmap)* + dmap*", "covered_by": "O*, 16 in the cell, or 10.4 a nm²", "abbreviations": {"dmap": "1-dimethylamino-2-propoxide, C5H12NO"}, "face": "NiSi(111)", "about": "Part of a network of reactions for the thermal atomic layer deposition of NiSi on itself. The slab was cut from the crystal at rev-vdW-DF2's lattice (a = 5.156, b = 3.364, c = 5.600 Å), and is 8.2 Å thick, with its lowest 57% of atoms held and Ni and Si outermost. In rev-vdW-DF2 it had the lowest surface energy, by only 1 to 3%, of 39 endings of 9 low-index faces that aren't polar, each in its smallest cell, at chemical potentials midway between those of the film's equilibria with its two neighbouring solids. In rev-vdW-DF2's tests of this slab with Cl, CO and an adatom, a finer k-mesh than the energies' moved an energy of adsorption by up to 0.01 eV (0.8%), a wider cell (where the site was the same) by 0.009 eV (0.7%), and more held layers by 0.03 eV (2.3%), where the percentages are of those energies' mean size.", "method": "Plane-wave PAW DFT in our DFT code. rev-vdW-DF2 made the structures and vibrations, from starts that learned potentials proposed, and r²SCAN+rVV10, optB88-vdW and RPBE are single points on those structures. optB88-vdW is close kin to rev-vdW-DF2, so their agreement shows little. RPBE has no dispersion, so it binds large fragments too weakly, to the slab and to each other. A star marks what is adsorbed. Energies are electronic, with no zero-point energy unless they say so. PET-MAD ran with D3 dispersion. The slab is Ni56Si64, with its lowest 68 atoms held, in a cell of 1.54 nm² by 27.5 Å, with a dipole correction. Its k-mesh is 2×2 shifted for structures and 3×3 shifted for energies, which are extrapolated from a Gaussian smearing of 0.2 eV. Each energy had a search for lower electronic states. rev-vdW-DF2's also tested for a magnet, and the other methods have spin only where it found one. In a bond or a structure the slab's atoms are marked (s) and the layer's (l), and z is from the slab's highest atom under the layer alone. Atoms count as bonded within 1.22 times the sum of their covalent radii plus 0.1 Å, and hollows of different stacking aren't told apart. Wavenumbers are with the slab held still, so by the reduced mass the stretch of a bond to one of its atoms is too low, by up to about half where that atom is much the lighter. The layer is held still too, so the stretch of a heavy atom's bond to one of its light atoms can be several times too low. The layer's copies are spectators, and whatever the equation names is added to them. Every structure has that same count, which stay whole on the slab but are arranged anew, and its energy is taken against the layer alone, as its own search arranged it, which needn't be the lowest way. What is added can squeeze the spectators into the rest of a small cell, which can cost more than on a wide face at this coverage. Only a metal atom that is added, bare or in a complex, may bond to spectators, and not if one of its ligands is their like. Any other bond to one counts as another species, and so as another step. Whether such a layer would form, or last at a process's temperature, isn't tested here. Each reactant and product is at its lowest found, in a cell of its own with the whole layer. But Ni(dmap)2* was sought by landing the free molecule, so a lower form may lie behind a barrier. A path may pass through such a form, and the values still count from the given one.", "the_layer_alone_in_rev-vdW-DF2": {"copies_by_their_bonds": {"O to 2 Si": 9, "O to 1 Ni and 2 Si": 5, "O to 2 Ni and 1 Si": 2}, "it_rebuilds_the_face": "It moves atoms of the slab by up to about 1.3 Å."}, "search": "The learned potential PET-MAD began 32 scans, tried tops in 160 further arrangements of the spectators, and refined the lowest. A further search put DFT's top on the clean face among the spectators. Another search began from a low pose of Ni(dmap)2* that DFT had relaxed. DFT tried only the lowest few paths, and a lower one may exist. Moves between sites, of the spectators too, are taken to be faster than the step.", "known_errors": ["Against 15 barriers of small molecules on Ru, Rh, Ir and NiAl, derived from measurements (three are those of functionals that match molecular beams, one of them RPBE), the mean absolute error was 0.41 eV (46% of the mean size) in rev-vdW-DF2, 0.50 (55%) in r²SCAN+rVV10, 0.35 (39%) in optB88-vdW and 0.16 (18%) in RPBE. On average rev-vdW-DF2 put the 7 from the gas 0.56 eV (77%) too low, the 5 splittings on the surface 0.29 eV (31%) too low and the 3 recombinations 0.28 eV (22%) too high. In rev-vdW-DF2, 29 differences between them of over 0.2 eV (0.87 on average) were 58% off, and 86% had the right sign. So rev-vdW-DF2 missed our pass mark (0.2 eV and 25%, with differences under 50% off and 85% right in sign). RPBE met it. Trends between faces are barely tested. No measured case had a halogen, a precursor or a large ligand, or was on Mo or a silicide.", "In all 26 whole reactions that were checked against tabulated enthalpies (of metal halides, carbonyls and RuO₄), all four methods put the way from the gaseous precursor to the film too far uphill, by a mean 1.6 to 1.9 eV a molecule (47% to 57% of the mean size). Their spread doesn't show this error, and how it's shared among the steps is unknown.", "That check is of clean faces. Among spectators only two values were checked, water's binding among O on Ru and CO's barrier to burning among O on Rh (with 0.44 of a layer, against the measured 0.5), and the mean absolute error was 0.18 eV (20% of the mean size) in rev-vdW-DF2, 0.33 (37%) in r²SCAN+rVV10, 0.18 (21%) in optB88-vdW and 0.27 (30%) in RPBE. These are too few for a pass.", "A lower arrangement may exist. A fragment that is no step's reactant has seldom had such a start.", "Of 161 random states and tops on covered faces, a search twice as long from another seed found one lower by over 0.1 eV for 29 (18%), by 1.12 eV at most, and only a higher one for 25. It found one for 1 of the 2 that had none.", "In 14 random cases with no spin in the narrower cells, VASP's r²SCAN+rVV10 gave the saddles' heights over their two ends within 0.008 eV of this program's on average (1.0% of their mean size), and 0.04 eV at worst."], "outcome": "The top is a saddle that was converged on DFT's forces, with a negative curvature along its mode. DFT relaxations from its two sides gave the structures before and after it. Those could stop at 0.05 eV/Å, so either may be a shelf and no true minimum.", "top_above_the_free_molecule_eV": {"covered": {"r²SCAN+rVV10": -3.73, "optB88-vdW": -3.56, "RPBE": -1.36, "signs": "agree"}, "clean": {"rev-vdW-DF2": -4.44, "r²SCAN+rVV10": -4.68, "optB88-vdW": -4.63, "RPBE": -2.55}}, "top_above_the_products_eV": {"covered": {"rev-vdW-DF2": 3.41, "r²SCAN+rVV10": 3.21, "optB88-vdW": 3.37, "RPBE": 2.62, "range": "0.79 eV, 25% of their mean size (0.20 eV without RPBE)"}, "clean": {"rev-vdW-DF2": 1.43, "r²SCAN+rVV10": 1.64, "optB88-vdW": 1.31, "RPBE": 1.2}}, "rates": {"about": "By transition-state theory, at kT/h over the highest in free energy of the top and the two sides, with no tunnelling, diffusion or count of equivalent paths. Where two fragments meet, a constant is per site, and is to be multiplied by both coverages. The adsorbate's atoms vibrate harmonically on a rigid slab, with imaginary modes and those under 50 cm⁻¹ raised to that, which understates the entropy of what is loosely bound. They leave out the layer's own vibrations and the entropy of its arrangements. The reactants apart have no energy here, so no rise to them is counted.", "°C": [200, 300, 400], "backward": {"rev-vdW-DF2_zero_point_change_to_the_top_eV": -0.08, "rev-vdW-DF2_prefactor_over_the_top_at_300_°C_per_s": "4.0e+13", "log10_rate_constant_per_s": {"rev-vdW-DF2": [-21.9, -15.7, -11.3], "r²SCAN+rVV10": [-19.8, -13.9, -9.8], "optB88-vdW": [-21.5, -15.3, -11.0], "RPBE": [-13.5, -8.7, -5.3], "range": [8.4, 7.0, 6.0], "range_without_RPBE": [2.1, 1.8, 1.5]}}}, "in_rev-vdW-DF2": {"apart": {"Ni(dmap)*": "Ni to 1 Ni and 4 Si; O to 1 Si", "dmap*": "O to 2 Si; N to 1 Si"}, "along_the_path": {"before": {"eV_against_the_top_on_the_structures_mesh": -0.51, "parting_Ni1–O8_Å": 1.92, "bonded": "Ni to 1 Ni and 1 Si; O to 1 Si (×2)"}, "top": {"eV_against_the_top_on_the_structures_mesh": 0.0, "parting_Ni1–O8_Å": 2.09, "bonded": "Ni to 1 Ni and 2 Si; O to 1 Si (×2)"}, "after": {"eV_against_the_top_on_the_structures_mesh": -0.47, "parting_Ni1–O8_Å": 2.9, "bonded": "Ni to 1 Ni and 2 Si; O to 1 Si (×2); Ni to a spectator's O"}}, "at_the_top": {"bonds_to_the_slab_Å": {"Ni1–Si(s)": [2.32, 2.39], "Ni1–Ni(s)": [2.57], "O8–Si(s)": [1.71], "O27–Si(s)": [1.75]}, "own_bonds_Å": {"C2–C6": 1.51, "Ni1–O8": 2.09, "C6–O8": 1.47, "C6–C9": 1.52, "C9–N12": 1.46, "N12–C13": 1.46, "N12–C17": 1.46, "C21–C25": 1.52, "Ni1–O27": 1.97, "C25–O27": 1.46, "C25–C28": 1.52, "Ni1–N31": 2.09, "C28–N31": 1.49, "N31–C32": 1.48, "N31–C36": 1.48}, "bader_charge_e": -0.79, "bader_charges_e": {"Ni1": 0.44, "C2": 0.01, "C6": 0.44, "O8": -1.3, "C9": 0.32, "N12": -0.96, "C13": 0.33, "C17": 0.33, "C21": 0.02, "C25": 0.44, "O27": -1.22, "C28": 0.28, "N31": -0.94, "C32": 0.3, "C36": 0.29}, "work_function_eV": {"the_layer_alone": 5.73, "with_it": 4.0}, "moment_of_the_cell_μB": 0.83, "wavenumbers_cm-1": "78i 41 50 57 67 91 95 109 117 137 138 143 162 167 186 207 219 225 250 270 272 273 284 300 325 333 346 368 409 418 426 441 461 471 476 486 522 526 541 807 822 827 833 894 896 902 906 985 1005 1020 1029 1036 1043 1072 1078 1085 1089 1111 1118 1138 1158 1177 1180 1230 1246 1259 1274 1296 1301 1324 1326 1359 1360 1365 1372 1389 1391 1410 1416 1424 1426 1432 1433 1435 1438 1441 1445 1446 1451 1456 1456 1459 1466 2817 2827 2860 2890 2894 2916 2950 2954 2955 2956 2971 2972 2999 3003 3003 3008 3015 3017 3030 3039 3042 3046 3053 3062", "to_the_nearest_spectators_Å": ["H11–O(l) 2.22", "H3–O(l) 2.30", "H38–O(l) 2.37"]}}, "notes": ["In rev-vdW-DF2 the reactant's state has a rearranged layer and slab, which by themselves lie 1.68 eV below those against which the top is taken. The path wasn't joined to it, so no energy or rate is taken from that state.", "Ni(dmap)* is bound differently on the clean face (Ni to 2 Ni and 3 Si; O to 1 Si), so the two faces' values are of unlike states.", "Some of the clean face's values are from a cell of another width.", "The top's structure and vibrations were found without spin. Its single point has spin, which lowers it by 0.08 eV in rev-vdW-DF2."], "doubts": ["Some of these results are doubtful; see the notes after them."], "notes_on_the_results": {"doubts": ["Ni(dmap)*, with the layer, moves an atom of the slab by about 1.84 Å, so it doesn't simply lie on the face as that was cut.", "dmap*, with the layer, moves an atom of the slab by about 1.85 Å, so it doesn't simply lie on the face as that was cut.", "The top, with the layer, moves an atom of the slab by about 1.72 Å, so it doesn't simply lie on the face as that was cut."]}, "run_times": ["a search for a fragment's layers with the learned potential PET-MAD (148 atoms): 8,500 s on 16 vCPUs (Intel Xeon).", "anneals by molecular dynamics, and relaxations with a learned potential, and not DFT (136 atoms): 166 s on one shared H100.", "relaxations with a learned potential, and not DFT (136 atoms): 2 s on one shared H100.", "rev-vdW-DF2 relaxation of a slab in our DFT code, 5 runs (136 atoms): 142 to 262 s each on 16 vCPUs (AMD EPYC, Intel Xeon).", "rev-vdW-DF2 single point on a slab in our DFT code, with a search for lower electronic states, 5 runs (136 to 175 atoms): 73 to 2,230 s each on 16 vCPUs (AMD EPYC, Intel Xeon).", "a search for a fragment's poses with the learned potential PET-MAD (159 atoms): 4,550 s on 16 vCPUs (Intel Xeon).", "a search for a step's saddles with the learned potential PET-MAD, 4 runs (159 to 175 atoms): 2,733 to 9,771 s each on 16 vCPUs (AMD EPYC, Intel Xeon).", "a search for a fragment's poses among spectators with the learned potential PET-MAD (175 atoms): 5,666 s on 16 vCPUs (AMD EPYC).", "rev-vdW-DF2 search for a saddle and its ends in our DFT code, with the learned potential PET-MAD choosing the steps, 3 runs (175 atoms): 2,107 to 3,476 s each on 16 vCPUs (AMD EPYC, Intel Xeon).", "r²SCAN+rVV10 single point on a slab in our DFT code, with a search for lower electronic states, 2 runs (136 atoms): 387 to 1,709 s each on 16 vCPUs (AMD EPYC, Intel Xeon).", "optB88-vdW single point on a slab in our DFT code, with a search for lower electronic states, 2 runs (136 atoms): 123 to 149 s each on 16 vCPUs (Intel Xeon).", "RPBE single point on a slab in our DFT code, with a search for lower electronic states, 2 runs (136 atoms): 69 to 167 s each on 16 vCPUs (AMD EPYC, Intel Xeon).", "r²SCAN+rVV10 single point on a slab in our DFT code, with a search for lower electronic states (175 atoms): 1,174 s on 32 vCPUs (Intel Xeon).", "optB88-vdW single point on a slab in our DFT code, with a search for lower electronic states (175 atoms): 287 s on 32 vCPUs (AMD EPYC).", "RPBE single point on a slab in our DFT code, with a search for lower electronic states (175 atoms): 493 s on 32 vCPUs (AMD EPYC).", "rev-vdW-DF2 force constants of an adsorbate by finite differences in our DFT code, 7 runs (175 atoms): 1,159 to 3,469 s each on 16 vCPUs (AMD EPYC, Intel Xeon).", "a run of our DFT code that needed more memory (136 atoms): 571 s on 16 vCPUs (AMD EPYC).", "rev-vdW-DF2 single point on a slab in our DFT code, with a search for lower electronic states (136 atoms): 293 s on 32 vCPUs (AMD EPYC)."]}